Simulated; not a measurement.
{"material": "Si₀.₀₆₂₅Ge₀.₉₃₇₅/Si₀.₅₉₃₇₅Ge₀.₄₀₆₂₅ on Si₀.₁₂₅Ge₀.₈₇₅(001)", "family": "junctions of silicon, germanium and tin", "design": {"substrate": "Si0.125Ge0.875", "face": "001", "first": "Si0.0625Ge0.9375", "second": "Si0.59375Ge0.40625"}, "junction": "Si₀.₀₆₂₅Ge₀.₉₃₇₅/Si₀.₅₉₃₇₅Ge₀.₄₀₆₂₅ on Si₀.₁₂₅Ge₀.₈₇₅(001)", "substrate": "Si0.125Ge0.875", "face": "001", "method": "VASP. Each layer is strained to the substrate's lattice and relaxed in r²SCAN+rVV10. Its band edges are HSE06's, plus the shift that spin–orbit coupling gives the valence edge in r²SCAN. A superlattice of the two, relaxed in r²SCAN, lines them up. An alloy's conduction edge is the centre of its lowest unfolded valley. Its valence edge comes from the centre of its cell's three top levels, split again by the standard three-band formula, with its parents' calculated splitting under this strain and the cell's own strength of spin–orbit coupling.", "check_against_measurements": {"summary": "Against 19 measured junctions on (001), the barrier for holes missed by 0.10 eV on average, which passed narrowly. Most were measured by only one laboratory each, 17 have pure silicon as one side, and only three differ in tin, by up to 10%. The four barriers for electrons all join silicon to alloys with at most 35% germanium, so those in germanium-rich or tin alloys are unchecked, as are junctions of germanium with its tin alloys, the (110) face and the gaps.", "properties": {"barrier for holes": {"bar": "met", "least_change_taken_as_resolved": "0.2 eV"}, "barrier for electrons": {"bar": "missed, with only four measured junctions against the six needed, though those were 0.05 eV off on average", "least_change_taken_as_resolved": "0.2 eV"}}}, "limits": "The atoms are at rest and the interfaces abrupt. Each layer is taken as coherent and uniform, whether or not it could be grown so. This method's gaps are mostly too small, by up to about 0.3 eV in cubic III–V compounds, 0.5 in cubic II–VI ones and 0.9 in ZnO, so it can close a narrow gap that is really open. Against the centre of the top levels in cells of 256 atoms, in r²SCAN without spin–orbit coupling, an alloy's valence edge was mostly within 0.04 eV, but up to 0.12 too low in alloys of very unlike anions, whose highest, partly localised level lay up to 0.18 above it. The small cell also mixes the valleys, so the conduction edge can lie 0.3 eV above the cell's lowest level, and is then uncertain by about 0.1.", "definition": "A barrier is the step in energy that a carrier meets in passing from the first layer into the second, as the mean of the superlattice's two interfaces. For electrons it is the second layer's conduction edge less the first's, and for holes the first layer's valence edge less the second's.", "barriers_eV": {"HSE06": {"electrons": -0.419, "holes": 0.256}, "HSE06 with spin–orbit coupling": {"electrons": -0.419, "holes": 0.332}}, "alignment_as_calculated": "of type II, with electrons in the second layer and holes in the first, whose edges lie 0.36 eV apart", "first_layer": {"material": "Si0.0625Ge0.9375", "cell": "one special quasirandom structure of 32 atoms", "unstrained_a_by_Vegards_law_A": 5.637, "mean_strain_in_plane_percent": -0.25, "strain_along_growth_axis_percent": 0.15, "mean_tensile_stress_in_plane_GPa": -0.4, "mean_bond_lengths_A": {"Ge–Ge": 2.443, "Si–Ge": 2.404}, "band_gap_eV": {"HSE06": 0.874, "HSE06 with spin–orbit coupling": 0.783}, "HSE06_valleys_above_conduction_edge_eV": {"L": [0.0, 0.0, 0.0, 0.0], "Δ": [0.14, 0.14, 0.17], "Γ": [0.23], "X": [0.32, 0.29, 0.31]}, "splitting_of_top_two_valence_bands_from_its_parents_under_this_strain_eV": 0.024, "small_cells_own_highest_level_above_the_valence_edge_eV": -0.001, "structure_before_relaxing": {"cell_A": [[7.952, 0.0, 0.0], [0.0, 7.952, 0.0], [0.0, 0.0, 11.3]], "symbols": ["Ge", "Si", "Ge", "Ge", "Ge", "Ge", "Ge", "Ge", "Ge", "Ge", "Ge", "Ge", "Ge", "Ge", "Ge", "Ge", "Ge", "Ge", "Ge", "Ge", "Ge", "Ge", "Ge", "Si", "Ge", "Ge", "Ge", "Ge", "Ge", "Ge", "Ge", "Ge"], "positions_A": [[0.0, 0.0, 0.706], [1.988, 0.0, 2.119], [1.988, 1.988, 3.531], [0.0, 1.988, 4.944], [0.0, 0.0, 6.356], [1.988, 0.0, 7.769], [1.988, 1.988, 9.182], [0.0, 1.988, 10.594], [0.0, 3.976, 0.706], [1.988, 3.976, 2.119], [1.988, 5.964, 3.531], [0.0, 5.964, 4.944], [0.0, 3.976, 6.356], [1.988, 3.976, 7.769], [1.988, 5.964, 9.182], [0.0, 5.964, 10.594], [3.976, 0.0, 0.706], [5.964, 0.0, 2.119], [5.964, 1.988, 3.531], [3.976, 1.988, 4.944], [3.976, 0.0, 6.356], [5.964, 0.0, 7.769], [5.964, 1.988, 9.182], [3.976, 1.988, 10.594], [3.976, 3.976, 0.706], [5.964, 3.976, 2.119], [5.964, 5.964, 3.531], [3.976, 5.964, 4.944], [3.976, 3.976, 6.356], [5.964, 3.976, 7.769], [5.964, 5.964, 9.182], [3.976, 5.964, 10.594]]}, "structure_after_relaxing": {"cell_A": [[7.952, 0.0, 0.0], [0.0, 7.952, 0.0], [0.0, 0.0, 11.29]], "symbols": ["Ge", "Si", "Ge", "Ge", "Ge", "Ge", "Ge", "Ge", "Ge", "Ge", "Ge", "Ge", "Ge", "Ge", "Ge", "Ge", "Ge", "Ge", "Ge", "Ge", "Ge", "Ge", "Ge", "Si", "Ge", "Ge", "Ge", "Ge", "Ge", "Ge", "Ge", "Ge"], "positions_A": [[0.027, 0.001, 0.729], [1.992, 0.004, 2.11], [1.988, 1.96, 3.505], [0.005, 1.984, 4.934], [0.0, 0.004, 6.357], [1.993, 0.005, 7.768], [2.016, 1.988, 9.197], [0.004, 1.983, 10.591], [0.0, 3.976, 0.706], [1.993, 3.972, 2.111], [1.993, 5.992, 3.499], [0.005, 5.969, 4.934], [0.005, 3.971, 6.351], [1.993, 3.971, 7.768], [1.989, 5.964, 9.172], [0.004, 5.969, 10.59], [3.948, 0.028, 0.706], [5.959, 0.004, 2.111], [5.964, 1.987, 3.53], [3.971, 1.983, 4.934], [3.976, 0.0, 6.351], [5.96, 0.005, 7.768], [5.936, 1.984, 9.203], [3.972, 1.984, 10.591], [3.975, 3.949, 0.682], [5.959, 3.972, 2.111], [5.96, 5.965, 3.523], [3.971, 5.968, 4.934], [3.972, 3.976, 6.344], [5.96, 3.971, 7.768], [5.964, 5.968, 9.178], [3.972, 5.969, 10.59]]}}, "second_layer": {"material": "Si0.59375Ge0.40625", "cell": "one special quasirandom structure of 32 atoms", "unstrained_a_by_Vegards_law_A": 5.521, "mean_strain_in_plane_percent": 1.85, "strain_along_growth_axis_percent": -1.62, "mean_tensile_stress_in_plane_GPa": 3.2, "mean_bond_lengths_A": {"Ge–Ge": 2.451, "Si–Ge": 2.416, "Si–Si": 2.376}, "band_gap_eV": {"HSE06": 0.711, "HSE06 with spin–orbit coupling": 0.695}, "HSE06_valleys_above_conduction_edge_eV": {"Δ": [0.34, 0.34, 0.0], "X": [0.43, 0.42, 0.15], "L": [0.63, 0.61, 0.63, 0.61], "Γ": [1.66]}, "splitting_of_top_two_valence_bands_from_its_parents_under_this_strain_eV": 0.204, "small_cells_own_highest_level_above_the_valence_edge_eV": -0.004, "structure_before_relaxing": {"cell_A": [[7.952, 0.0, 0.0], [0.0, 7.952, 0.0], [0.0, 0.0, 10.854]], "symbols": ["Ge", "Si", "Si", "Si", "Ge", "Ge", "Si", "Si", "Ge", "Si", "Si", "Si", "Si", "Si", "Si", "Ge", "Ge", "Si", "Ge", "Si", "Si", "Ge", "Ge", "Ge", "Si", "Si", "Si", "Ge", "Si", "Ge", "Ge", "Si"], "positions_A": [[0.0, 0.0, 0.678], [1.988, 0.0, 2.035], [1.988, 1.988, 3.392], [0.0, 1.988, 4.748], [0.0, 0.0, 6.105], [1.988, 0.0, 7.462], [1.988, 1.988, 8.819], [0.0, 1.988, 10.175], [0.0, 3.976, 0.678], [1.988, 3.976, 2.035], [1.988, 5.964, 3.392], [0.0, 5.964, 4.748], [0.0, 3.976, 6.105], [1.988, 3.976, 7.462], [1.988, 5.964, 8.819], [0.0, 5.964, 10.175], [3.976, 0.0, 0.678], [5.964, 0.0, 2.035], [5.964, 1.988, 3.392], [3.976, 1.988, 4.748], [3.976, 0.0, 6.105], [5.964, 0.0, 7.462], [5.964, 1.988, 8.819], [3.976, 1.988, 10.175], [3.976, 3.976, 0.678], [5.964, 3.976, 2.035], [5.964, 5.964, 3.392], [3.976, 5.964, 4.748], [3.976, 3.976, 6.105], [5.964, 3.976, 7.462], [5.964, 5.964, 8.819], [3.976, 5.964, 10.175]]}, "structure_after_relaxing": {"cell_A": [[7.952, 0.0, 0.0], [0.0, 7.952, 0.0], [0.0, 0.0, 10.864]], "symbols": ["Ge", "Si", "Si", "Si", "Ge", "Ge", "Si", "Si", "Ge", "Si", "Si", "Si", "Si", "Si", "Si", "Ge", "Ge", "Si", "Ge", "Si", "Si", "Ge", "Ge", "Ge", "Si", "Si", "Si", "Ge", "Si", "Ge", "Ge", "Si"], "positions_A": [[0.015, 0.026, 0.705], [1.984, 0.003, 2.094], [1.998, 1.996, 3.401], [0.033, 2.02, 4.736], [0.015, -0.007, 6.056], [2.016, 0.001, 7.489], [1.967, 2.021, 8.824], [0.03, 1.994, 10.181], [0.012, 3.951, 0.711], [2.013, 3.975, 2.068], [1.967, 5.958, 3.379], [0.009, 5.931, 4.714], [0.038, 3.982, 6.078], [1.986, 3.975, 7.459], [2.021, 5.93, 8.816], [0.033, 5.959, 10.172], [3.96, -0.032, 0.712], [5.968, -0.02, 2.062], [5.952, 2.0, 3.407], [3.942, 1.992, 4.764], [3.963, 0.026, 6.082], [5.938, 0.005, 7.436], [5.987, 1.997, 8.843], [3.945, 2.022, 10.209], [3.964, 4.005, 0.717], [5.939, 3.999, 2.036], [5.986, 5.954, 3.384], [3.967, 5.961, 4.742], [3.939, 3.951, 6.1], [5.968, 3.97, 7.405], [5.929, 5.953, 8.835], [3.942, 5.93, 10.201]]}}, "superlattice_before_relaxing": {"cell_A": [[7.952, 0.0, 0.0], [0.0, 7.952, 0.0], [0.0, 0.0, 33.231]], "symbols": ["Ge", "Si", "Ge", "Ge", "Ge", "Ge", "Ge", "Ge", "Ge", "Ge", "Ge", "Ge", "Ge", "Ge", "Ge", "Ge", "Ge", "Ge", "Ge", "Ge", "Ge", "Ge", "Ge", "Si", "Ge", "Ge", "Ge", "Ge", "Ge", "Ge", "Ge", "Ge", "Ge", "Si", "Ge", "Ge", "Ge", "Ge", "Ge", "Ge", "Ge", "Ge", "Ge", "Ge", "Ge", "Ge", "Ge", "Ge", "Ge", "Si", "Si", "Si", "Ge", "Ge", "Si", "Si", "Ge", "Si", "Si", "Si", "Si", "Si", "Si", "Ge", "Ge", "Si", "Ge", "Si", "Si", "Ge", "Ge", "Ge", "Si", "Si", "Si", "Ge", "Si", "Ge", "Ge", "Si", "Ge", "Si", "Si", "Si", "Ge", "Si", "Si", "Si", "Ge", "Si", "Ge", "Si", "Si", "Si", "Si", "Ge"], "positions_A": [[0.027, 0.001, 0.729], [1.992, 0.004, 2.11], [1.988, 1.96, 3.505], [0.005, 1.984, 4.934], [0.0, 0.004, 6.357], [1.993, 0.005, 7.768], [2.016, 1.988, 9.197], [0.004, 1.983, 10.591], [0.0, 3.976, 0.706], [1.993, 3.972, 2.111], [1.993, 5.992, 3.499], [0.005, 5.969, 4.934], [0.005, 3.971, 6.351], [1.993, 3.971, 7.768], [1.989, 5.964, 9.172], [0.004, 5.969, 10.59], [3.948, 0.028, 0.706], [5.959, 0.004, 2.111], [5.964, 1.987, 3.53], [3.971, 1.983, 4.934], [3.976, 0.0, 6.351], [5.96, 0.005, 7.768], [5.936, 1.984, 9.203], [3.972, 1.984, 10.591], [3.975, 3.949, 0.682], [5.959, 3.972, 2.111], [5.96, 5.965, 3.523], [3.971, 5.968, 4.934], [3.972, 3.976, 6.344], [5.96, 3.971, 7.768], [5.964, 5.968, 9.178], [3.972, 5.969, 10.59], [0.027, 0.001, 12.02], [1.992, 0.004, 13.401], [1.988, 1.96, 14.796], [0.005, 1.984, 16.224], [0.0, 3.976, 11.996], [1.993, 3.972, 13.401], [1.993, 5.992, 14.789], [0.005, 5.969, 16.224], [3.948, 0.028, 11.996], [5.959, 0.004, 13.402], [5.964, 1.987, 14.82], [3.971, 1.983, 16.224], [3.975, 3.949, 11.973], [5.959, 3.972, 13.402], [5.96, 5.965, 14.814], [3.971, 5.968, 16.224], [0.015, 0.026, 17.64], [1.984, 0.003, 19.029], [1.998, 1.996, 20.336], [0.033, 2.02, 21.671], [0.015, 7.945, 22.992], [2.016, 0.001, 24.424], [1.967, 2.021, 25.759], [0.03, 1.994, 27.117], [0.012, 3.951, 17.646], [2.013, 3.975, 19.004], [1.967, 5.958, 20.315], [0.009, 5.931, 21.65], [0.038, 3.982, 23.013], [1.986, 3.975, 24.395], [2.021, 5.93, 25.752], [0.033, 5.959, 27.108], [3.96, 7.921, 17.648], [5.968, 7.932, 18.997], [5.952, 2.0, 20.342], [3.942, 1.992, 21.7], [3.963, 0.026, 23.018], [5.938, 0.005, 24.372], [5.987, 1.997, 25.779], [3.945, 2.022, 27.145], [3.964, 4.005, 17.653], [5.939, 3.999, 18.972], [5.986, 5.954, 20.32], [3.967, 5.961, 21.678], [3.939, 3.951, 23.036], [5.968, 3.97, 24.341], [5.929, 5.953, 25.77], [3.942, 5.93, 27.137], [0.015, 0.026, 28.504], [1.984, 0.003, 29.893], [1.998, 1.996, 31.2], [0.033, 2.02, 32.535], [0.012, 3.951, 28.51], [2.013, 3.975, 29.868], [1.967, 5.958, 31.179], [0.009, 5.931, 32.513], [3.96, 7.921, 28.512], [5.968, 7.932, 29.861], [5.952, 2.0, 31.206], [3.942, 1.992, 32.564], [3.964, 4.005, 28.516], [5.939, 3.999, 29.835], [5.986, 5.954, 31.183], [3.967, 5.961, 32.542]]}, "superlattice_after_relaxing": {"cell_A": [[7.952, 0.0, 0.0], [0.0, 7.952, 0.0], [0.0, 0.0, 33.231]], "symbols": ["Ge", "Si", "Ge", "Ge", "Ge", "Ge", "Ge", "Ge", "Ge", "Ge", "Ge", "Ge", "Ge", "Ge", "Ge", "Ge", "Ge", "Ge", "Ge", "Ge", "Ge", "Ge", "Ge", "Si", "Ge", "Ge", "Ge", "Ge", "Ge", "Ge", "Ge", "Ge", "Ge", "Si", "Ge", "Ge", "Ge", "Ge", "Ge", "Ge", "Ge", "Ge", "Ge", "Ge", "Ge", "Ge", "Ge", "Ge", "Ge", "Si", "Si", "Si", "Ge", "Ge", "Si", "Si", "Ge", "Si", "Si", "Si", "Si", "Si", "Si", "Ge", "Ge", "Si", "Ge", "Si", "Si", "Ge", "Ge", "Ge", "Si", "Si", "Si", "Ge", "Si", "Ge", "Ge", "Si", "Ge", "Si", "Si", "Si", "Ge", "Si", "Si", "Si", "Ge", "Si", "Ge", "Si", "Si", "Si", "Si", "Ge"], "positions_A": [[0.031, -0.001, 0.677], [1.978, -0.002, 2.098], [1.979, 1.961, 3.487], [0.005, 1.985, 4.929], [-0.001, 0.007, 6.356], [1.994, 0.006, 7.766], [2.016, 1.988, 9.199], [0.003, 1.982, 10.597], [0.002, 3.979, 0.66], [1.98, 3.98, 2.098], [1.982, 5.993, 3.494], [0.002, 5.969, 4.935], [0.003, 3.971, 6.35], [1.993, 3.971, 7.767], [1.988, 5.966, 9.174], [0.004, 5.972, 10.598], [3.945, 0.021, 0.718], [5.974, 0.005, 2.093], [5.972, 1.988, 3.514], [3.97, 1.984, 4.914], [3.976, 0.002, 6.34], [5.957, 0.007, 7.766], [5.935, 1.984, 9.205], [3.972, 1.984, 10.593], [3.973, 3.958, 0.689], [5.971, 3.973, 2.094], [5.969, 5.966, 3.508], [3.972, 5.97, 4.917], [3.971, 3.976, 6.334], [5.958, 3.971, 7.767], [5.963, 5.97, 9.18], [3.971, 5.97, 10.593], [0.026, 0.002, 12.037], [2.001, 0.007, 13.412], [1.997, 1.961, 14.813], [0.004, 1.981, 16.227], [-0.0, 3.975, 12.004], [1.996, 3.969, 13.407], [2.001, 5.99, 14.792], [0.01, 5.97, 16.214], [3.948, 0.03, 11.998], [5.95, 0.005, 13.416], [5.955, 1.99, 14.836], [3.972, 2.006, 16.264], [3.975, 3.948, 11.974], [5.956, 3.971, 13.409], [5.951, 5.961, 14.826], [3.966, 5.943, 16.251], [0.001, -0.003, 17.654], [1.983, 0.001, 19.026], [1.992, 1.996, 20.331], [0.035, 2.022, 21.676], [0.016, 7.942, 22.991], [2.017, -0.0, 24.425], [1.969, 2.022, 25.76], [0.032, 1.995, 27.117], [0.01, 3.978, 17.635], [2.014, 3.974, 18.992], [1.972, 5.954, 20.31], [0.012, 5.926, 21.645], [0.041, 3.982, 23.014], [1.987, 3.974, 24.395], [2.022, 5.927, 25.753], [0.035, 5.957, 27.109], [3.976, 7.945, 17.67], [5.97, 7.929, 19.022], [5.959, 2.005, 20.347], [3.939, 1.993, 21.693], [3.961, 0.027, 23.014], [5.937, 0.004, 24.37], [5.988, 1.997, 25.78], [3.946, 2.025, 27.15], [3.967, 3.98, 17.641], [5.94, 3.999, 18.966], [5.981, 5.946, 20.327], [3.965, 5.957, 21.682], [3.938, 3.947, 23.036], [5.968, 3.97, 24.34], [5.928, 5.952, 25.772], [3.941, 5.926, 27.142], [0.02, 0.027, 28.5], [1.985, 0.003, 29.895], [1.997, 1.991, 31.211], [0.026, 1.987, 32.538], [0.011, 3.949, 28.516], [2.008, 3.975, 29.881], [1.96, 5.963, 31.188], [0.002, 5.967, 32.524], [3.957, 7.92, 28.509], [5.969, 7.931, 29.844], [5.953, 1.982, 31.204], [3.948, 1.982, 32.56], [3.965, 4.006, 28.532], [5.945, 3.998, 29.851], [5.993, 5.971, 31.179], [3.975, 5.973, 32.523]]}, "run_times": ["r²SCAN+rVV10 relaxation of a strained layer in VASP, 2 runs (32 atoms): 935 to 1,803 s each on 16 vCPUs (AMD EPYC).", "r²SCAN and HSE06 levels of a strained layer in VASP, 2 runs (32 atoms): 1,555 to 4,185 s each on 16 vCPUs (AMD EPYC).", "r²SCAN levels of a strained layer, without and with spin–orbit coupling, in VASP, 2 runs (32 atoms): 616 to 1,363 s each on 16 vCPUs (AMD EPYC).", "r²SCAN relaxation of the superlattice in VASP (96 atoms): 1,500 s on 60 vCPUs (AMD EPYC)."]}